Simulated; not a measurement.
{"formula": "Ge", "crystal": "Ge", "space_group": "Fd-3m", "property": "how much a point defect lowers the lattice thermal conductivity", "of": {"defect": "Cr on Ge's site", "site": "8a (0.125, 0.125, 0.125)", "charge": -1, "unpaired_electrons": 3, "guest's_distance_from_that_site_in_r²SCAN_Å": 0.09, "masses_amu": {"Cr": 52.0, "Ge": 72.6}, "1e20_per_cm3_as_percent_of_the_atoms": 0.23}, "series": ["Defects on Ge's site in Ge, at a charge of −1, as scatterers of heat", "Cr on Ge's site in Ge, at each charge, as a scatterer of heat", "Cr on Ge's site in different crystals, at a charge of −1, as a scatterer of heat"], "method": {"programs": "VASP 6.6.1 for the forces, phono3py 4.13 for three-phonon scattering and the Boltzmann equation, FourPhonon 1.3 for four-phonon scattering, and our own scripts for the sum over the three lowest branches, isotope scattering (by Tamura's formula), relaxations, force constants and T-matrix", "steps": ["The defect's spin and starting structure were taken from a separate search of ours in VASP, among several structures.", "It was relaxed in r²SCAN in supercells of 64 and 216 sites, and from r²SCAN's structure in HSE06 and in PBEsol in 64, each at that method's own lattice constants, in a uniform background charge, with its spin held. Since one k-point can distort a defect in the small supercell, r²SCAN relaxed it there with 4 symmetric ones, and the force that one alone then leaves was taken out of the other two methods' relaxations. Its distances and stretching constants are given for the large supercell in r²SCAN, and for the small one in the other two. ", "In each of those, force constants were calculated for the guest and its first neighbours, and for any far-moved or spin-bearing atoms and their neighbours, by moves of ±0.02 Å, with symmetry used for equivalent atoms. In r²SCAN's small supercell that was done for the nearest 17 atoms, out to about the second neighbours, and every method takes the outer ones' part from there. HSE06 and PBEsol take the change from the small supercell to the large one from r²SCAN. Further out, to about 11 Å, the change in the force constants comes from the defect's strain and the pure crystal's third-order constants.", "Each phonon's rate of scattering is the T-matrix's, which holds to all orders for one defect in an endless crystal (after Mingo and others, 2010). It's averaged over the defect's orientations, multiplied by the concentration, and added to the phonon's other rates. A rate that is given for a frequency is a weighted mean over the phonons within about 12% of it, each scaled to it as the fourth power (or within about 20% and as the square, for the pure crystal's). So near a sharp resonance it can be far from the rate at that very frequency. Mass and bonds interfere, so their separate parts don't add up to the whole. A resonance here is a frequency at which one scattering channel's phase shift rises through an odd multiple of π/2, where that channel scatters as strongly as it can. It may be sharp or very broad, and is counted only if the shift goes on by at least 0.1π before it falls back. The shifts are found with the crystal's spectrum smoothed over about 0.2% of its highest frequency, so a resonance that needs a sharper feature of that spectrum, such as a flat band's edge, isn't counted. In 200 tests on coarser grids of frequencies and wavevectors, 96% gave the same result within 3%. In the others the lowest resonance moved by up to 60%, or was found on only one grid.", "The pure crystal was relaxed in each method, at 0 K and with no thermal expansion. HSE06's was relaxed in r²SCAN with the hybrid's change in the forces and stress added, as found in a supercell of 64 atoms.", "Its harmonic force constants come from moving each atom by ±0.02 Å, in r²SCAN in a supercell of 216 atoms. HSE06's and PBEsol's are those, plus the method's own difference from r²SCAN in 64 atoms. Each supercell has one k-point, away from Γ, and a cutoff of 420 eV. The host's Ge has its d shell in the PAW core.", "Its third- and fourth-order constants were fitted to the forces in small, randomly shaken supercells, in r²SCAN and in PBEsol. HSE06 has no fit of its own. It takes r²SCAN's, with the third order multiplied by 1.01, the ratio of the two methods' cubic forces in one shaken supercell.", "The conductivity is the lattice's alone, with three-phonon, four-phonon and natural isotope scattering, and is a mean over directions unless one is named. Relaxation times were summed over a mesh of 29,791 wavevectors, except in the three lowest branches, which our own script summed over 6,000 distinct ones that crowd towards Γ. There the three- and four-phonon rates are interpolated, with the three-phonon ones near Γ calculated on meshes two and four times as fine. For longer waves than were calculated, both are taken to fall as the square of the frequency. What the full solution of the Boltzmann equation adds to the relaxation times' result was taken from a mesh of 9,261 wavevectors, and the tunnelling between branches was added."], "known_error": "This method missed our pass mark against measurements at 300 K. For 11 impurities that give few free carriers, r²SCAN's added thermal resistivity is typically off by a factor of 1.6, either way, where the mark was 1.5. The worst three are off by 2.5 to 3, and the conductivity itself typically by 22%. Of 21 pairs of their samples that differ clearly, 15 are in the right order. A twelfth impurity gave no result. It's much worse for dopants that give free carriers. For five in Si, 3C-SiC and GaN, the measured added resistivity is typically four times r²SCAN's, and can be far more, probably because the carriers' own scattering is left out. So these values aren't those of a crystal with that many free carriers. The change in the force constants is cut off beyond the nearest atoms, in every method alike. Against r²SCAN's own forces for a frozen sound wave, on ten dopants, that put the bonds' part of the scattering off by about 10% in the middle of the acoustic band, and by a typical factor of 1.5 (2.7 at worst) at the lowest frequencies tested, either way. Against published calculations of 12 defects, r²SCAN's added resistivity is within 40% for nine. For three shallow dopants it's about two to four times smaller than theirs, which we haven't explained."}, "results": {"r²SCAN": {"mean_conductivity_at_300_K_without_free_carriers_W_per_m_K": {"pure": 57.9, "1e17 per cm³": 57.1, "1e18 per cm³": 53.2, "1e19 per cm³": 41.3, "1e20 per cm³": 21.4, "1e21 per cm³": 7.02}, "defects_per_cm3_that_lower_it_by": {"a tenth": 1.4e+18, "half": 4.3e+19}, "with_1e20_defects_per_cm3": {"fall_at_300_K_percent": 63, "added_thermal_resistivity_at_300_K_m_K_per_kW": 29, "conductivity_at_300_K_with_part_of_the_scattering_W_per_m_K": {"the change of mass alone": 56.3, "the change of the bonds alone": 21.2}, "other_conductivities_W_per_m_K": {"at 200 K": {"pure": 90.7, "with_defects": 27.1}, "at 400 K": {"pure": 42.4, "with_defects": 17.8}, "at 600 K": {"pure": 27.0, "with_defects": 13.4}, "with boundaries that limit free paths to 20 nm, at 300 K": {"pure": 8.64, "with_defects": 6.53}, "with boundaries that limit free paths to 100 nm, at 300 K": {"pure": 19.9, "with_defects": 11.6}, "with boundaries that limit free paths to 1000 nm, at 300 K": {"pure": 37.5, "with_defects": 15.9}}, "below_which_half_of_the_heat_is_carried_by_relaxation_times_at_300_K": {"frequency_THz": {"pure": 1.7}, "free_path_nm": {"pure": 270}}, "mean_scattering_rates_of_phonons_at_300_K_per_ns": {"0.5 THz": {"by_the_defects": 1.3, "by_their_mass_alone": 0.00087, "by_their_bonds_alone": 1.3, "in_the_pure_crystal": 0.72}, "1 THz": {"by_the_defects": 210, "by_their_mass_alone": 0.015, "by_their_bonds_alone": 250, "in_the_pure_crystal": 3.2}, "1.5 THz": {"by_the_defects": 74, "by_their_mass_alone": 0.1, "by_their_bonds_alone": 66, "in_the_pure_crystal": 8.7}, "2 THz": {"by_the_defects": 82, "by_their_mass_alone": 0.73, "by_their_bonds_alone": 91, "in_the_pure_crystal": 21}, "3 THz": {"by_the_defects": 69, "by_their_mass_alone": 3.2, "by_their_bonds_alone": 70, "in_the_pure_crystal": 58}, "4 THz": {"by_the_defects": 11, "by_their_mass_alone": 2.0, "by_their_bonds_alone": 12, "in_the_pure_crystal": 55}}}, "lowest_resonance": {"frequency_THz": 1.1}, "the_guest's_neighbours": [{"to": "1 Ge", "distance_Å": 2.44, "stretching_constant_eV_per_Å2": 7.7}, {"to": "3 Ge", "distance_Å": 2.44, "stretching_constant_eV_per_Å2": 7.0}], "Ge's_neighbours_in_the_pure_crystal": [{"to": "4 Ge", "distance_Å": 2.46, "stretching_constant_eV_per_Å2": 6.8}], "principal_stiffnesses_against_moving_that_atom_alone_eV_per_Å2": {"Cr": [9.5, 9.5, 12.2], "Ge in the pure crystal": [11.7, 11.7, 11.7]}}, "HSE06": {"no_result": "By the symmetry of its structure in HSE06, some of the guest's principal stiffnesses should be equal, but they came out 30% apart. So the force constants that HSE06 takes from r²SCAN don't fit that structure, and no values are given."}, "PBEsol": {"mean_conductivity_at_300_K_without_free_carriers_W_per_m_K": {"pure": 48.4, "1e17 per cm³": 47.9, "1e18 per cm³": 44.7, "1e19 per cm³": 34.8, "1e20 per cm³": 18.5, "1e21 per cm³": 6.67}, "defects_per_cm3_that_lower_it_by": {"a tenth": 1.5e+18, "half": 4.5e+19}, "with_1e20_defects_per_cm3": {"fall_at_300_K_percent": 62, "added_thermal_resistivity_at_300_K_m_K_per_kW": 33, "conductivity_at_300_K_with_part_of_the_scattering_W_per_m_K": {"the change of mass alone": 47.3, "the change of the bonds alone": 18.5}, "other_conductivities_W_per_m_K": {"at 200 K": {"pure": 77.1, "with_defects": 24.0}, "at 400 K": {"pure": 35.0, "with_defects": 15.2}, "at 600 K": {"pure": 21.8, "with_defects": 11.2}, "with boundaries that limit free paths to 20 nm, at 300 K": {"pure": 7.3, "with_defects": 5.52}, "with boundaries that limit free paths to 100 nm, at 300 K": {"pure": 16.0, "with_defects": 9.44}, "with boundaries that limit free paths to 1000 nm, at 300 K": {"pure": 30.3, "with_defects": 13.1}}, "below_which_half_of_the_heat_is_carried_by_relaxation_times_at_300_K": {"frequency_THz": {"pure": 1.4}, "free_path_nm": {"pure": 370}}, "mean_scattering_rates_of_phonons_at_300_K_per_ns": {"0.5 THz": {"by_the_defects": 1.5, "by_their_mass_alone": 0.0011, "by_their_bonds_alone": 1.5, "in_the_pure_crystal": 0.77}, "1 THz": {"by_the_defects": 330, "by_their_mass_alone": 0.02, "by_their_bonds_alone": 350, "in_the_pure_crystal": 3.5}, "1.5 THz": {"by_the_defects": 53, "by_their_mass_alone": 0.17, "by_their_bonds_alone": 52, "in_the_pure_crystal": 12}, "2 THz": {"by_the_defects": 88, "by_their_mass_alone": 1.3, "by_their_bonds_alone": 89, "in_the_pure_crystal": 34}, "3 THz": {"by_the_defects": 69, "by_their_mass_alone": 3.6, "by_their_bonds_alone": 70, "in_the_pure_crystal": 80}, "4 THz": {"by_the_defects": 6.2, "by_their_mass_alone": 0.77, "by_their_bonds_alone": 6.8, "in_the_pure_crystal": 99}}}, "lowest_resonance": {"frequency_THz": 1.1}, "the_guest's_neighbours": [{"to": "3 Ge", "distance_Å": 2.41, "stretching_constant_eV_per_Å2": 7.3}, {"to": "1 Ge", "distance_Å": 2.41, "stretching_constant_eV_per_Å2": 7.9}], "Ge's_neighbours_in_the_pure_crystal": [{"to": "4 Ge", "distance_Å": 2.47, "stretching_constant_eV_per_Å2": 6.6}], "principal_stiffnesses_against_moving_that_atom_alone_eV_per_Å2": {"Cr": [10.1, 10.1, 11.7], "Ge in the pure crystal": [10.9, 10.9, 10.9]}}}, "agreement": "At 300 K, 1e20 of these defects per cm³ lower the mean conductivity by 63% in r²SCAN and 62% in PBEsol. So the methods agree closely on the added resistivity, whose largest value is 1.13 times the smallest. Beside that of the Ge that it replaces, the guest's mean stiffness is 11% lower in r²SCAN and 3% lower in PBEsol. In r²SCAN and PBEsol the change of the bonds alone scatters more than that of mass. The lowest resonance is at 1.1 THz in r²SCAN and 1.1 THz in PBEsol.", "structure": {"host": {"cell_in_Å": {"r²SCAN": {"a": 5.68}, "HSE06": {"a": 5.675}, "PBEsol": {"a": 5.701}}, "sites_in_r²SCAN": [["Ge", "8a", 0.125, 0.125, 0.125]], "origin_choice": 2, "starting_structure": "a measured one from the Crystallography Open Database"}, "the_guest's_place_in_r²SCAN_as_fractions_of_the_cell": [0.117, 0.134, 0.134], "nearby_atoms_in_r²SCAN_in_Å_from_the_guest_with_x_along_a_and_y_in_the_plane_of_a_and_b": [["Cr", 0.0, 0.0, 0.0], ["Ge", 1.47, -1.47, 1.29], ["Ge", 1.46, 1.29, -1.47], ["Ge", -1.41, 1.41, 1.41], ["Ge", -1.29, -1.47, -1.47], ["Ge", 0.01, 2.81, 2.81], ["Ge", -2.81, -0.01, 2.81], ["Ge", -2.81, 2.81, -0.01], ["Ge", -2.77, -2.87, -0.07], ["Ge", 2.87, 2.77, -0.07], ["Ge", 0.07, 2.77, -2.87], ["Ge", -2.77, -0.07, -2.87], ["Ge", 0.07, -2.87, 2.76], ["Ge", 2.87, -0.07, 2.77], ["Ge", 2.91, -0.04, -2.91], ["Ge", 2.91, -2.91, -0.04], ["Ge", 0.04, -2.91, -2.91]]}, "notes": {"on all the methods": ["These values are for this defect alone, spread at random, with no clusters or precipitates. The higher concentrations may be far more than the crystal can dissolve.", "A charged defect comes with free carriers or with other defects that balance its charge, and their own scattering is left out, as is any heat that carriers conduct. For a shallow dopant, the free carriers can scatter more than the dopant does.", "Scattering by the defect's spin, or by its hopping between equivalent distortions, is left out.", "Spin–orbit coupling is left out.", "In r²SCAN, the added resistivity at 1e20 per cm³ changes by 2.2% without the finest mesh of wavevectors, by relaxation times, and by 7.8% if the second neighbours' own force constants come from the strain alone.", "In the small supercell, one k-point leaves a force of up to 0.22 eV/Å in r²SCAN on the structure that was relaxed with several. So the defect feels its periodic images strongly there, and the other methods' differences from r²SCAN are less sure.", "The pure crystal's band gap closes, or nearly so, at Γ in PBEsol. The supercells' k-points avoid Γ, and have a gap.", "The pure crystal's own force constants and scattering rates were calculated once beforehand, in 178 core-hours, which the runs below leave out.", "VASP prints its BRMIX warning once in a charged cell's first, rough run, since that starts from neutral atoms' density. That one is harmless."]}, "run_times": ["r²SCAN relaxation in VASP, 3 runs (64 to 216 atoms): 815 to 1,711 s each on 32 vCPUs (AMD EPYC, Intel Xeon).", "r²SCAN relaxation in VASP (64 atoms): 139 s on 16 vCPUs (AMD EPYC).", "r²SCAN force constants in VASP, 2 runs (64 atoms): 551 to 1,404 s each on 16 vCPUs (AMD EPYC).", "the change in the force constants, and the supercell's stability, 4 runs: 1 to 2 s each on 4 vCPUs (AMD EPYC, Intel Xeon).", "r²SCAN force constants in VASP, 3 runs (216 atoms): 2,903 to 5,375 s each on 32 vCPUs (AMD EPYC, Intel Xeon).", "the T-matrix, and the Boltzmann equation in phono3py, 3 runs: 395 to 407 s each on 16 vCPUs (AMD EPYC).", "the scattering's phase shifts, for any resonances, 3 runs: 62 to 101 s each on 16 vCPUs (AMD EPYC).", "HSE06 relaxation in VASP, 2 runs (64 atoms): 1,260 to 1,544 s each on 16 vCPUs (AMD EPYC).", "HSE06 single point, with the orbitals' phases, in VASP (64 atoms): 524 s on 16 vCPUs (Intel Xeon).", "HSE06 force constants in VASP, 3 runs (64 atoms): 1,536 to 2,183 s each on 16 vCPUs (AMD EPYC).", "PBEsol relaxation in VASP (64 atoms): 274 s on 16 vCPUs (Intel Xeon).", "PBEsol force constants in VASP (64 atoms): 663 s on 16 vCPUs (AMD EPYC)."]}